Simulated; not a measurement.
{"formula": "SrNbSbO6", "space_group": "P-31c", "property": "band gap under pressure", "method": {"name": "r²SCAN, from cells of slightly less and more volume with the shape and atoms relaxed, at 0 K", "program": "dft", "known_error": "In our tests of r²SCAN on nine mostly stiff crystals without moments, the gap's dE/d ln V was on average 1.0 eV from the measured one and its dE/dP 7 meV per GPa, though a soft crystal's error per GPa can be many times that."}, "notes": ["The slopes leave out spin–orbit coupling, which can change them.", "The remaining notes are on the crystal's structure and ground state.", "In a wide-gap oxide of Ti, V, Nb, Ta, Mo or W, the gap in r²SCAN is typically 0 to 15% below the measured edge of absorption, by our tests."], "caution": "Some of these results are doubtful; see the notes after them.", "values": {"gap_slope_with_pressure_meV_per_GPa": 16.2, "gap_slope_with_log_volume_eV": -1.4, "least_direct_gap_slope_with_log_volume_eV": null, "hydrostatic_bulk_modulus_GPa": 86.5}, "structure": {"cell": {"a": 5.332, "c": 10.628}, "sites": [["Sr", "2b", 0, 0, 0], ["Nb", "2c", "1/3", "2/3", 0.25], ["Sb", "2d", "2/3", "1/3", 0.25], ["O", "12i", 0.0014, 0.3825, 0.6467]], "relaxed_in": "r²SCAN", "starting_structure": "a calculated one from the Alexandria database"}, "ground_state": {"method": "r²SCAN", "program": "dft", "energy_above_hull_meV_per_atom": 58, "band_gap_eV": 3.35, "band_gap_with_spin_orbit_eV": 3.35, "magnetic_order": "none"}, "notes_on_the_results": {"notes": ["With 2% less and more volume (steps of 0.02 in ln V), and the shape and atoms relaxed, the pressure changes by +1.81 and −1.65 GPa, which is a bulk modulus of 86.5 GPa. Each 1% of volume changes a by 0.14% and c by 0.72%.", "The r²SCAN gap changes by +27 meV when squeezed and by −29 meV when stretched, so dE/d ln V is −1.40 eV and dE/dP is 16.2 meV per GPa.", "The least direct gap changes by +22 meV when squeezed and by −34 meV when stretched. Those make no single slope. The squeezed side alone gives a dE/d ln V of −1.12 eV and the stretched side −1.68, and neither counts as a result."]}, "run_times": {"this_property": ["r²SCAN relaxation in a fixed cell, 5 runs (18 atoms, 196 k-points): from 7 s (1 step) to 16 s (4 steps) on 16 vCPUs (AMD EPYC), summing to 60 s.", "r²SCAN single point with band energies, 3 runs (18 atoms, 48 k-points, bands at 31 k-points): 15 to 18 s each on 4 vCPUs (AMD EPYC), summing to 49 s.", "Together these used 19 vCPU-minutes."]}}